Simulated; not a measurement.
{"formula": "AmMoN3", "space_group": "C2/c", "property": "orbital make-up of the electronic states", "method": {"name": "r²SCAN, with Löwdin's projections of the states", "program": "our DFT code", "known_error": "In our tests on 61 crystals, our DFT code and VASP agreed within 0.05 eV on a centre and 1 point on a share nine times in ten, but another choice of orbitals often changes a share by 10 to 60% of itself, and typically moves a centre by 0.1 eV, or by 0.3 for an early metal's d and 0.7 for a metal's p."}, "notes": ["Our DFT code projects the states on free atoms' orbitals, made orthogonal by Löwdin's method, and our own script averages over energy, so counts and shares are approximate.", "A shell's centre is the mean energy of the middle 80% of its filled states, over all its element's atoms, and its marks are the means around their 10% and 90% points. Its count includes its share of the bonds, so a formally empty shell has one too.", "What a shell has below the lowest energy that is counted, as in the 2s bands of N, O and F, is left out, so its count can be short.", "Energies are from the Fermi level, and states are counted down to −12 eV. A shell may have gaps between its marks, so its centre is a mean and needn't be a level. Weight in a distant band can pull a mark far out, and the centre too.", "In reality the 5f states of Am are much changed by spin–orbit coupling and by correlation, which are left out, so their figures are only a rough guide.", "Densities of states are of both spins, and are converged to about 5%, except beside narrow peaks and in dips. Those at the Fermi level are averaged over about 0.1 eV, so beside a steep edge they take in its tail.", "The rest of the states lies in shells that aren't named, such as most elements' outer s, or in no orbital, as between the atoms. Most metals' empty p shells aren't projected on, so their neighbours' counts and shares take in part of that weight.", "The d shell of Am is wide enough to take in part of the neighbours' states, so its weight in the filled states and at the Fermi level can be too high.", "The remaining notes are on the crystal's structure and ground state.", "Rough estimates, from structures that learned potentials relaxed, put some other structures of this formula higher, and DFT didn't calculate them.", "Nearly all the compounds of Am from which the hull is built are copies of like elements' compounds, so a missing competing phase is likelier than usual.", "A partly filled 5f shell has several states in r²SCAN, and a calculation can end in one that is up to 0.1 eV per atom above the lowest, with another gap and another ranking of the magnetic orders. In our tests, r²SCAN's volumes for metals with moments on americium ran from 4 to 15% too large. In our tests against measurement, r²SCAN bound trivalent americium too weakly, by about 0.8 eV for each Am atom, and tetravalent by 0.4. So it can make americium divalent where it really isn't.", "The ground state's moments on americium are the spins alone, without the orbital moments that spin–orbit coupling brings. In trivalent americium, the usual kind, the orbital moment cancels the spin, so americium may really have no moment.", "DFT can miss strong correlation in the 5f bands of americium, so the real states at the Fermi level may be quite different.", "r²SCAN can give a metal moments that are too large, or that the real one lacks, and can choose the wrong order."], "caution": "The crystal's structure or ground state is in some doubt; see the notes after the results.", "structure": {"cell": {"a": 10.618, "b": 9.721, "c": 6.249, "beta": 109.35}, "sites": [["Am", "4e", 0, 0.0897, 0.25], ["Am", "4e", 0, 0.6971, 0.25], ["Mo", "8f", 0.206, 0.4106, 0.2498], ["N", "8f", 0.1104, 0.1058, 0.6471], ["N", "8f", 0.1311, 0.2499, 0.1433], ["N", "8f", 0.1447, 0.4786, 0.4881]], "relaxed_in": "r²SCAN", "starting_structure": "a guess, made by putting other elements into another crystal's structure, with its cell estimated from like compounds, by learned potentials and a fit to DFT's volumes"}, "values": {"filled_shells": {"Am 6d": {"electrons_per_atom": 1.3, "centre_eV": -3.9, "lower_mark_eV": -5.5, "upper_mark_eV": -2.0}, "Am 5f": {"electrons_per_atom": 6.3, "centre_eV": -0.97, "lower_mark_eV": -2.5, "upper_mark_eV": -0.4}, "Mo 4d": {"electrons_per_atom": 3.8, "centre_eV": -4.95, "lower_mark_eV": -6.0, "upper_mark_eV": -2.9}, "N 2p": {"electrons_per_atom": 3.9, "centre_eV": -3.73, "lower_mark_eV": -5.7, "upper_mark_eV": -2.1}}, "states_at_the_fermi_level_per_eV_per_atom": 0.39, "mean_states_per_eV_per_atom_in_ranges_from_the_fermi_level": {"−1.5 to 0 eV": 0.8, "−0.3 to 0 eV": 0.4, "0 to 0.3 eV": 0.39, "0 to 1.5 eV": 0.32}, "shares_at_the_fermi_level_percent": {"Am 5f": 71, "N 2p": 15, "Mo 4d": 7, "Am 6d": 3, "the rest": 3}, "states_at_the_fermi_level_per_eV_per_atom_of_its_element": {"Am 6d": 0.056, "Am 5f": 1.41, "Mo 4d": 0.14, "N 2p": 0.1}}, "ground_state": {"method": "r²SCAN", "program": "our DFT code", "energy_above_hull_meV_per_atom": 0, "magnetic_order": "ferromagnetic"}, "notes_on_the_results": {"notes": ["Within 1.5 eV of the Fermi level the density of states, per eV and atom and averaged over about 0.1 eV, is highest (1.59) at −0.80 eV. It stays above half of that from −1.03 to −0.43 eV. Within 1.5 eV of the Fermi level it is lowest (0.013) at +0.75 eV.", "The remaining notes are on the crystal's structure and ground state.", "Spin–orbit coupling takes the ground state's density of states at the Fermi level from 0.39 to 0.61 per eV per atom. So large a change may come from a sharp peak, and is then unreliable."]}, "run_times": {"this_property": ["Our DFT code, r²SCAN single point with density of states (20 atoms, 150 k-points, 1,100-point k-mesh for the density of states, spin-polarised): 4.0 min on 16 vCPUs (Intel Xeon)."]}}